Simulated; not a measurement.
{"formula": "MnAs4", "space_group": "C2/m", "property": "electric field gradients and quadrupole couplings", "method": {"name": "r²SCAN", "program": "dft", "known_error": "In our tests on 74 crystals, none a known magnet or with a U, 83 quadrupole couplings lay typically 10% from the measured ones, but small ones can be far off, and in four salts with nearly degenerate d orbitals Fe's Mössbauer splittings were mostly 1.6 to 3 times too large."}, "notes": ["The gradients are for atoms at rest. Vzz is the tensor's principal value of largest size. A coupling is the size of eQVzz/h, for the isotope's tabulated quadrupole moment Q (Stone, IAEA, INDC(NDS)-0833, 2021). A site's number counts its element's sites in the structure's order.", "The gradients are those of the magnetic state, whose order, uneven filling of the orbitals or slight distortion can give a site a gradient or an asymmetry that the structure's symmetry forbids. Where it makes a site's atoms differ, the largest is given. An NQR line leaves out the hyperfine field of that order, which would split it.", "The remaining notes are on the crystal's structure and ground state.", "r²SCAN can give a metal moments that are too large, or that the real one lacks, and can choose the wrong order."], "caution": "Some of these results are doubtful; see the notes after them.", "structure": {"cell": {"a": 10.882, "b": 3.878, "c": 5.25, "beta": 106.35}, "sites": [["Mn", "2a", 0, 0, 0], ["As", "4i", 0.2292, 0, 0.3358], ["As", "4i", 0.4402, 0, 0.257]], "relaxed_in": "r²SCAN", "starting_structure": "a calculated one from the Alexandria database"}, "values": {"sites": {"Mn": {"Vzz_1e21_V_per_m2": 2.18, "asymmetry": 0.76, "isotope": "55Mn", "quadrupole_coupling_size_MHz": 17.4, "highest_NQR_line_MHz": 4.79}, "As1": {"Vzz_1e21_V_per_m2": -11.6, "asymmetry": 0.3, "Vzz_axis": "towards a neighbouring Mn", "isotope": "75As", "quadrupole_coupling_size_MHz": 86.9, "highest_NQR_line_MHz": 44.1}, "As2": {"Vzz_1e21_V_per_m2": -22.7, "asymmetry": 0.49, "Vzz_axis": "along b", "isotope": "75As", "quadrupole_coupling_size_MHz": 171, "highest_NQR_line_MHz": 88.6}}}, "ground_state": {"method": "r²SCAN", "program": "dft", "energy_above_hull_meV_per_atom": 76, "magnetic_order": "antiferromagnetic"}, "notes_on_the_results": {"notes": ["By Löwdin's projections, As1's p orbital along the axis of Vzz holds 1.24 electrons, and the two across it 1.02 each on average; As2's p orbital along the axis of Vzz holds 1.46 electrons, and the two across it 1.05 each on average. These counts move charge from anions to cations, so they compare only between sites with like neighbours, and to about 0.03 electron. In our tests such counts followed large changes of a gradient, but not always those of about 10%.", "At Mn, a coarser mesh of k-points may change the gradient by up to a quarter, or by 0.04 × 10²¹ V/m² where it is small.", "The remaining notes are on the crystal's structure and ground state.", "The crystal's relaxation began in space group P-1 with 10 atoms in the primitive cell, and ended within 0.03 Å of the higher symmetry of space group C2/m."]}, "run_times": {"this_property": ["r²SCAN single point with electric field gradients, 2 runs (20 atoms, spin-polarised): 1.8 min (240 k-points) and 4.8 min (462 k-points) on 16 vCPUs (AMD EPYC).", "r²SCAN single point (20 atoms, 240 k-points, spin-polarised): 2.3 min on 16 vCPUs (AMD EPYC).", "Together these used 2.4 vCPU-hours."]}}